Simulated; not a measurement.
{"formula": "SnAs4Te7", "space_group": "P-3m1", "property": "electronic permittivity and Born charges", "method": {"name": "HSE06 perturbation theory, with the ions held, on the structure from r²SCAN+rVV10", "program": "dft", "known_error": "In our tests of HSE06 on 19 crystals without moments, the electronic permittivity was typically 2% from the measured one, and at worst 35% too low."}, "notes": ["The remaining notes are on the crystal's structure and ground state.", "With spin–orbit coupling a gap in r²SCAN+rVV10 is usually too narrow, so it needn't be nearer the real one than the gap without."], "caution": "Some of these results are doubtful; see the notes after them.", "structure": {"cell": {"a": 4.117, "c": 23.395}, "sites": [["Sn", "1a", 0, 0, 0], ["As", "2d", "1/3", "2/3", 0.1635], ["As", "2d", "1/3", "2/3", 0.4225], ["Te", "1b", 0, 0, 0.5], ["Te", "2c", 0, 0, 0.229], ["Te", "2d", "1/3", "2/3", 0.6445], ["Te", "2d", "1/3", "2/3", 0.9154]], "relaxed_in": "r²SCAN+rVV10", "starting_structure": "a calculated one from the Open Quantum Materials Database"}, "values": {"electronic_permittivity": null, "refractive_index": null, "principal_refractive_indices": null, "birefringence": null, "reflectance_below_the_gap": null, "electronic_polarisability_Å3_per_formula_unit": null, "electronic_permittivity_tensor": null, "born_charges_e": null}, "ground_state": {"method": "r²SCAN+rVV10", "program": "dft", "energy_above_hull_meV_per_atom": 27, "magnetic_order": "none"}, "notes_on_the_results": {"notes": ["The numbers that follow are only as calculated, and are too unsure to count as results. The response to a field didn't converge with the k-points of our usual mesh, and no finer one was run.", "Electronic permittivity ε∞, with the ions held: 47.60 in the plane of a and b and 30.42 along c, with a mean of 41.88. Well below the gap and above the vibrations, the mean gives a refractive index of 6.471, and the birefringence is 1.384, with the lower index for a field along c.", "Born charges in e, as means over directions, with their range over an element's sites: Sn +6.89, As +9.26 to +9.60, Te −8.85 to −4.75.", "Where the gap without exact exchange is narrow or closed, as it is here, HSE06's electronic permittivity can be far off.", "Spin–orbit coupling closes the gap in r²SCAN+rVV10, so these values, which leave it out, may be far off.", "The structure's stability wasn't tested in HSE06. In r²SCAN+rVV10 a vibration at Γ is imaginary, at 42i cm⁻¹.", "The remaining notes are on the crystal's structure and ground state.", "In r²SCAN+rVV10, a gap as narrow as this crystal's is often half the real one, or less."]}, "run_times": {"this_property": ["HSE06 single point (12 atoms, 27 k-points): 18 s on 16 vCPUs (AMD EPYC).", "HSE06 DFPT permittivity and Born charges with their ground state (12 atoms, 27 k-points): 8.2 min on 32 vCPUs (Intel Xeon).", "Together these used 4.5 vCPU-hours."]}}